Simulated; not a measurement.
{"title": "the first reaction of H• near the Ge–Si back bond of (*Si)GeH₂(OH), on Si(111), with one H on each top Si atom", "sort": "an etchant's first reaction at a bond", "process": "chemical etching, by neutral molecules or atoms in a vacuum, with no ions, light or solvent", "equation": "the surface + H(g) → H (on its neighbour Si46), with none of the surface's bonds parted", "notation": "A star marks an atom that is bound to the rest of the solid, a dot a dangling bond, and (g) one molecule or atom in the gas.", "surface": "Si(111), with one H on each top Si atom. In place of one H, a further Ge atom with H, H and OH was bound to the surface.", "molecules": ["H, hydrogen atom"], "method": {"slab": "The slab was cut from the bulk crystal, with 3 bilayers and an H-capped back. The lowest bilayer and its H are held. For this record DFT relaxed all but the 27 held atoms of the slab's 76 (GeSi₅₄H₂₀O), in a periodic cell of 11.53 by 11.53 Å at 120° (1.15 nm²) that is 27.5 Å high. The cell's sides and the held atoms' places were set beforehand, with our DFT code, another plane-wave PAW code.", "dft": "Plane-wave PAW DFT in VASP 6.6.1, with a cutoff of 500 eV, a 2×2 mesh of k-points shifted from Γ by 0.5 and 0.5 of a step, Gaussian smearing of 0.01 eV and a dipole correction. Each gas is one molecule in a box, at the same cutoff. The PAW datasets are VASP's Ge_d, H_GW, O_GW_new and Si, whose projectors are applied in real space on slabs. Structures were converged on r²SCAN+rVV10's own forces, to 0.03 eV/Å unless a doubt says otherwise, by our optimiser, in which a learned potential only chooses the next point. Each energy is then a single point from a fresh start, with its total moment held at a whole number. Where a closed shell on a slab had orbitals that polarise easily, or a narrow gap, a start with opposed moments was tried too, and a triplet if that won, if the gap was narrow or, in r²SCAN+rVV10, if one atom had filled and empty levels close together. A molecule with a small gap was tried at other total moments. Other methods began from r²SCAN+rVV10's moments, and on a slab kept an open shell's total. The lowest state is given, and that search can miss a lower one. The values in HSE06-D3(BJ), rev-vdW-DF2 and RPBE are such single points on r²SCAN+rVV10's structures, and not those methods' own minima or saddles. RPBE has no dispersion term, so can put a state that dispersion binds, as it does a large adsorbed molecule, far too high. Short launches in RPBE start each run, seed its spins, and print the charges of r²SCAN+rVV10's orbitals, which they then hold still. Their energies and forces, of which VASP can warn, aren't used. HSE06's exact exchange is on VASP's coarser grid (PRECFOCK = Fast), which by an estimate puts about 1% of such cases off by 0.02 to 0.05 eV, or over 10% of a small value.", "search": "Paths were searched with the potential PET-MAD (PET-MAD-S 1.6, learned from r²SCAN without spin), with D3(BJ) added. From 2 choices of reacting atoms it relaxed 80 poses with the bonds half made, tried to climb from 13 of them to saddles, and drove the bonds from 10 other starts, and found 10 paths, repeats included. The choices were of these sorts: at the reacting atom; at its neighbour. One of the lowest paths was then tried in DFT. A lower path, or another reaction altogether, may exist. Any barrier between the gas and the path's start wasn't searched for in DFT. Beside those counts, a second search from 34 new starts, with another learned potential, offered DFT two further paths. Paths that begin after some other reaction were refused.", "clusters": "A value “on a cluster” is the slab's in HSE06-D3(BJ), plus the named method's less HSE06-D3(BJ)'s on H13GeSi4, which is cut from each structure around the reacting atoms, with H on its 10 cut bonds. A gas is its own cluster. Those runs are PySCF's, all-electron and scalar-relativistic (X2C), with density fitting and no counterpoise correction. The functionals are in x2c-TZVPPall with added diffuse functions, and the VV10 and rVV10 terms are evaluated on densities that were converged without them. CCSD(T) is on restricted Hartree–Fock orbitals in x2c-TZVPPall, with a frozen core, and without the empty natural orbitals that MP2 and HSE06 hardly fill. MP2 adds those orbitals and the step to x2c-QZVPPall with diffuse functions, without extrapolating. Whatever the cluster leaves out, such as most of a molecule's binding by dispersion, stays the hybrid's. As a test of the cut, the change from r²SCAN+rVV10 to HSE06-D3(BJ) in the reaction energy differs by 0.03 eV between cluster and slab, or 5% of that value. In six steps of deposition, ωB97M-V's values on a cluster lay a mean 0.07 eV (6%) from its values on the whole slab in our DFT code, mostly binding more, and 0.19 eV (25%) for one adsorption.", "zero_point_terms": "They are harmonic, from the vibrations of 8 atoms at and around the reacting bonds, with all the others held. DFT's are from central differences of 0.03 Å, which soften the turning of an X–H, so that a free H₂'s or HF's reads up to about 200i cm⁻¹. "}, "known_errors": ["For five abstractions of H from silanes and germane by H or Br atoms in the gas, whose measured activation energies are 0.03 to 0.22 eV, r²SCAN+rVV10 and HSE06-D3(BJ) gave no barrier, and CCSD(T) on r²SCAN+rVV10's paths was 67% too low, so all missed our mark. The highest step of one atom's removal didn't predict the measured activation energies of eight whole etches of Si and SiO₂, and missed our mark. Three of those, all by halogens or their atoms, had a stage for which no path to a stable product was found, and the other five were off by 0.8 eV on average (about 80%). These checks, and any counts of repeated searches, are from calculations in our DFT code, another code. The quickest 26 of 28 steps that were searched afresh in both codes had the same sort of outcome, though in one a search found only a part of the path. Their r²SCAN+rVV10 barriers and other energies differed by a mean 0.018 eV (under 2%), and by at most 0.05 eV but for two reaction energies (0.13 and 0.28 eV), whose searches probably found different products. The other 2 weren't compared.", "In a random 44 steps with a whole barrier, a harder search from another seed moved that by a mean 0.04 eV (3%), and lowered no highest saddle by over 0.05 eV, but in two it found only a barrier 0.3 or 0.5 eV (5 or 48%) higher. Of eight with a partial or stray path, it lowered one by 1.05 eV (75% of those barriers' mean). Of 11 with no barrier, it gave a saddle in one. ", "Energies are electronic ones, extrapolated to no smearing, with no zero-point, thermal or entropy terms and no spin–orbit coupling. They hold for this slab and coverage, and the slab's size wasn't varied for this case.", "Only this bond was searched, so the etchant may react more easily at another. "], "doubts": ["Semilocal DFT spreads an unpaired electron too widely, which usually lowers a radical's barriers, and can remove them."], "reacting_bonds": {"mechanism_searched": "A search for the cleavage of just this bond found no path from the whole etchant and surface. So this one asked only for the radical's binding to either of its atoms, and the equation tells what followed. A further try then did find a path for that cleavage, which has a record of its own.", "how_the_search_began": "at its neighbour", "bonds_to_form": ["Si46–H77"]}, "outcome": "No barrier was found along this path. DFT followed it downhill to the reacted state. It starts 0.07 eV below the reactants apart, with the gas's nearest atom 2.4 Å from one of the surface's. The gas can also stay whole, as the adsorbed complex, and the barrier from that is unknown.", "values": [{"quantity": "barrier from the path's start to its end", "definition": "No saddle was found, in r²SCAN+rVV10. The other methods didn't test that.", "eV": {"r²SCAN+rVV10": 0.0}}, {"quantity": "adsorption energy", "definition": "The energy of the adsorbed complex less that of the reactants apart. It's negative where the gas binds, before it reacts. Only places near the reacting sites were searched.", "eV": {"r²SCAN+rVV10": -0.09, "CCSD(T) on a cluster": -0.02, "HSE06-D3(BJ)": -0.04, "rev-vdW-DF2": -0.1, "RPBE": 0.07, "ωB97M-V on a cluster": -0.02}, "agreement": "The slab's 3 methods with dispersion agree on the sign, and span 0.06 eV. RPBE, without dispersion, has the opposite sign to r²SCAN+rVV10.", "zero_point_term_to_add_eV": {"r²SCAN+rVV10": 0.02}}, {"quantity": "reaction energy", "definition": "The energy of the path's end less that of the reactants apart. It's negative where the step releases energy. The product is the minimum in which this path ends, and may not be the lowest.", "eV": {"r²SCAN+rVV10": -0.69, "CCSD(T) on a cluster": -0.39, "HSE06-D3(BJ)": -0.52, "rev-vdW-DF2": -0.82, "RPBE": -0.56, "ωB97M-V on a cluster": -0.43}, "agreement": "The slab's 3 methods with dispersion agree on the sign, and span 0.30 eV, or 43% of r²SCAN+rVV10's value. RPBE, without dispersion, has the same sign as r²SCAN+rVV10.", "zero_point_term_to_add_eV": {"r²SCAN+rVV10": 0.15}}], "states": {"about": "All of these are r²SCAN+rVV10's, unless a key names another method. An atom's number is its place in the cell, and a bonded neighbour is any atom within about 1.3 times the sum of the covalent radii, which at a saddle can be a mere contact. Energies count from the surface before the step, with any arriving gas far away. Stiff vibrations are the harmonic ones above 1300 cm⁻¹, of the atoms around the reacting bonds alone. An atom's moment is that within its Voronoi cell. A slab's gap and edges are those of the whole thin slab at its k-points, surface states and underside included, so they aren't the material's own. Those points omit Γ, so they can overstate even the slab's gap, and serve only to compare states. The dipole is the whole cell's, and is positive where its positive end is on top. Bader's charges are left out where their basins were doubtful, and on a slab with covalent bonds between like atoms, where their signs can mislead. Hirshfeld's are on another scale, and are usually several times smaller. ", "in_order": [{"state": "the surface before the step", "is": "a minimum", "stiff_vibrations_per_cm": [2079, 2136], "bonded_neighbours_Å": {"Si46": "Si37 2.34, Si45 2.35, Si43 2.35, Ge72 2.40"}, "hirshfeld_charges_e": {"Si46": 0.0}, "gap_eV": {"r²SCAN+rVV10": 1.43, "HSE06-D3(BJ)": 1.85}, "band_edges_from_the_vacuum_eV": {"r²SCAN+rVV10": {"highest_filled": -5.33, "lowest_empty": -3.9}, "HSE06-D3(BJ)": {"highest_filled": -5.58, "lowest_empty": -3.73}}, "dipole_e_Å": -0.17}, {"state": "the arriving gas", "is": "an atom of H", "bonded_neighbours_Å": {"H77": "none"}, "hirshfeld_charges_e": {"H77": 0.0}, "moments_muB": {"molecule": 1.0, "H77": 1.0}}, {"state": "the adsorbed complex", "is": "a minimum off the path, the lowest that was found with the gas whole, which may lie at another site", "energy_eV": -0.09, "lengths_Å": {"H77–H69": 2.26, "H77–H71": 2.41}, "stiff_vibrations_per_cm": [2081, 2137], "bonded_neighbours_Å": {"H69": "Si52 1.49", "H71": "Si54 1.50", "H77": "none"}, "hirshfeld_charges_e": {"H69": -0.07, "H71": -0.07, "H77": 0.03}, "moments_muB": {"cell": 1.0, "H77": 0.92}, "gap_eV": {"r²SCAN+rVV10": 1.43, "HSE06-D3(BJ)": 1.85}, "dipole_e_Å": -0.17}, {"state": "the path's start", "is": "no minimum, but the point from which DFT's free relaxation began, as the potential's search placed it", "energy_eV": -0.07, "lengths_Å": {"Si46–H77": 4.89}}, {"state": "the path's end", "is": "a minimum", "energy_eV": -0.69, "lengths_Å": {"Si46–H77": 1.58}, "stiff_vibrations_per_cm": [1616, 2085, 2144], "bonded_neighbours_Å": {"Si46": "H77 1.58, Si37 2.36, Si45 2.36, Si43 2.55, Ge72 2.45", "H77": "Si46 1.58"}, "hirshfeld_charges_e": {"Si46": 0.0, "H77": -0.06}, "moments_muB": {"cell": 1.0, "Si43": 0.27, "H77": 0.2, "Ge72": 0.12}, "gap_eV": {"r²SCAN+rVV10": 0.59, "HSE06-D3(BJ)": 0.95}, "dipole_e_Å": -0.11}]}, "structures": {"about": "Positions in Å of the reacting groups and the atoms that hold them, with the vacuum along +z. The minima and saddles are r²SCAN+rVV10's. The slab is periodic in its plane, so two bonded atoms may be printed a cell apart.", "the path's start": "Si37 5.77 5.55 13.76; Si43 1.92 5.54 13.78; Si45 3.84 2.22 13.76; Si46 3.85 4.43 14.53; Ge72 3.85 4.44 16.93; H77 6.65 2.31 17.93", "the path's end": "Si37 5.78 5.57 13.76; Si43 1.95 5.52 13.80; Si45 3.82 2.19 13.76; Si46 4.01 4.34 14.73; Ge72 3.40 4.71 17.07; H77 5.10 3.72 15.69"}, "run_times": ["relaxations with the learned potential PET-MAD and D3(BJ) (76 atoms): 68 s on 8 vCPUs (AMD EPYC).", "search for the step's paths with the learned potential PET-MAD and D3(BJ), 2 runs (77 atoms): 425 to 1,404 s each on 16 vCPUs (AMD EPYC).", "starts for a second search with the learned potential PET-MAD and D3(BJ), 2 runs (77 atoms): 160 to 273 s each on 8 vCPUs (AMD EPYC).", "searches for saddles and their ends with a learned potential, and not DFT, 2 runs (77 atoms): 10 to 40 s each on one shared H100.", "single points on a second search's paths with the learned potential PET-MAD and D3(BJ), 2 runs (77 atoms): 57 to 71 s each on 4 vCPUs (AMD EPYC, Intel Xeon).", "search for the lowest product with the learned potential PET-MAD and D3(BJ) (77 atoms): 56 s on 16 vCPUs (AMD EPYC).", "first guesses at the step's saddles with the learned potential PET-MAD and D3(BJ) (77 atoms): 222 s on 16 vCPUs (AMD EPYC).", "relaxations with a learned potential, and not DFT (71 atoms): 4 s on one shared H100.", "checks of the proposed structures with the learned potential PET-MAD and D3(BJ) (77 atoms): 43 s on 8 vCPUs (AMD EPYC).", "single points of a molecule or a capped cluster in HSE06-D3(BJ), ωB97M-V, r²SCAN+rVV10, in a triple-zeta basis, in PySCF, 10 runs (1 to 19 atoms): 7 to 317 s each on 8 vCPUs (AMD EPYC, Intel Xeon).", "CCSD(T) of a molecule or a capped cluster in a triple-zeta basis, with MP2 in a quadruple-zeta one, in PySCF, 3 runs (1 to 17 atoms): 4 to 214 s each on 8 vCPUs (AMD EPYC, Intel Xeon).", "CCSD(T) of a molecule or a capped cluster in a triple-zeta basis, with MP2 in a quadruple-zeta one, in PySCF, 7 runs (13 to 19 atoms): 143 to 2,206 s each on 16 vCPUs (AMD EPYC, Intel Xeon).", "search for open lines to the bond with the learned potential PET-MAD and D3(BJ) (77 atoms): 479 s on 16 vCPUs (AMD EPYC)."]}